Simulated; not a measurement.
{"formula": "Ba2Ru2Si2C", "space_group": "C2/m", "property": "orbital make-up of the electronic states", "method": {"name": "r²SCAN, with Löwdin's projections of the states", "program": "our DFT code", "known_error": "In our tests on 61 crystals, our DFT code and VASP agreed within 0.05 eV on a centre and 1 point on a share nine times in ten, but another choice of orbitals often changes a share by 10 to 60% of itself, and typically moves a centre by 0.1 eV, or by 0.3 for an early metal's d and 0.7 for a metal's p."}, "notes": ["Our DFT code projects the states on free atoms' orbitals, made orthogonal by Löwdin's method, and our own script averages over energy, so counts and shares are approximate.", "A shell's centre is the mean energy of the middle 80% of its filled states, over all its element's atoms, and its marks are the means around their 10% and 90% points. Its count includes its share of the bonds, so a formally empty shell has one too.", "Energies are from the Fermi level, and states are counted down to −12 eV, or −17 for Ba 5p, Si 3p and C 2p. A shell may have gaps between its marks, so its centre is a mean and needn't be a level. Weight in a distant band can pull a mark far out, and the centre too.", "Densities of states are of both spins, and are converged to about 5%, except beside narrow peaks and in dips. Those at the Fermi level are averaged over about 0.1 eV, so beside a steep edge they take in its tail.", "The rest of the states lies in shells that aren't named, such as most elements' outer s, or in no orbital, as between the atoms. Most metals' empty p shells aren't projected on, so their neighbours' counts and shares take in part of that weight.", "The empty d shell of Ba is projected on for the shares, and not for the counts.", "The d shell of Ba is wide enough to take in part of the neighbours' states, so its weight at the Fermi level can be too high.", "These states are calculated without spin–orbit coupling, which would split Ba 5p."], "structure": {"cell": {"a": 11.604, "b": 4.19, "c": 7.835, "beta": 124.46}, "sites": [["Ba", "4i", 0.4396, 0, 0.6796], ["Ru", "4i", 0.1821, 0, 0.0661], ["Si", "4i", 0.2093, 0, 0.7866], ["C", "2a", 0, 0, 0]], "relaxed_in": "r²SCAN", "starting_structure": "a calculated one from the Alexandria database"}, "values": {"filled_shells": {"Ba 5p": {"electrons_per_atom": 6.0, "centre_eV": -13.51, "lower_mark_eV": -13.9, "upper_mark_eV": -12.5}, "Ru 4d": {"electrons_per_atom": 7.4, "centre_eV": -2.91, "lower_mark_eV": -5.6, "upper_mark_eV": -0.9}, "Si 3p": {"electrons_per_atom": 3.1, "centre_eV": -2.56, "lower_mark_eV": -4.8, "upper_mark_eV": -0.7}, "C 2p": {"electrons_per_atom": 3.1, "centre_eV": -3.75, "lower_mark_eV": -5.1, "upper_mark_eV": -1.4}}, "states_at_the_fermi_level_per_eV_per_atom": 0.32, "mean_states_per_eV_per_atom_in_ranges_from_the_fermi_level": {"−1.5 to 0 eV": 0.55, "−0.3 to 0 eV": 0.39, "0 to 0.3 eV": 0.31, "0 to 1.5 eV": 0.41}, "shares_at_the_fermi_level_percent": {"Ru 4d": 36, "Ba 5d": 26, "Si 3p": 22, "C 2p": 6, "the rest": 10}, "states_at_the_fermi_level_per_eV_per_atom_of_its_element": {"Ba 5d": 0.29, "Ru 4d": 0.41, "Si 3p": 0.25, "C 2p": 0.14}}, "ground_state": {"method": "r²SCAN", "program": "our DFT code", "energy_above_hull_meV_per_atom": 58, "magnetic_order": "none"}, "notes_on_the_results": {"notes": ["Within 1.5 eV of the Fermi level the density of states, per eV and atom and averaged over about 0.1 eV, is highest (0.64) at −1.10 eV. Within 1.5 eV of the Fermi level it is lowest (0.30) at +0.25 eV."]}, "run_times": {"this_property": ["Our DFT code, r²SCAN single point with density of states, 2 runs (7 atoms, 10×10×10 k-mesh, 18×18×18 k-mesh for the density of states): 59 s to 2.0 min each on 16 vCPUs.", "Of these, the runs added for the analysis of the shells (methods run: r²SCAN) used 32 vCPU-minutes.", "Of these, the runs added for the analysis of the Fermi level (methods run: r²SCAN) used 16 vCPU-minutes.", "A calculation may also rest on runs that weren't added for it."]}}